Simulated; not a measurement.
{"formula": "Zr5SnGe2", "space_group": "I4/mcm", "property": "plasma frequency and Fermi velocity", "method": {"name": "r²SCAN", "program": "The DFT code and BoltzTraP2 26.3.1", "known_error": "In our tests on 28 metals, its plasma frequencies missed the measured ones by 13% in the median and were mostly too high, most of all in the magnets Fe and FeSn, at 1.7 and 2.6 times the measured."}, "notes": ["BoltzTraP2 interpolated the bands from 1183 irreducible k-points. The sums over the Fermi surface are at 300 K, without spin–orbit coupling. The plasma frequency is Drude's, unscreened. All electrons are taken to have one mean free path λ, which isn't calculated. Correlations that make electrons heavier are left out."], "values": {"plasma_frequency_eV": 2.29, "rms_fermi_velocity_1e5_m_per_s": 2.15, "resistivity_times_mean_free_path_1e-16_ohm_m2": 21.8, "lowest_plasma_frequency_eV": 1.9, "highest_plasma_frequency_eV": 2.47, "resistivity_times_mean_free_path_along_best_axis_1e-16_ohm_m2": 19.7, "resistivity_times_mean_free_path_along_worst_axis_1e-16_ohm_m2": 27.7}, "structure": {"cell": {"a": 7.217, "c": 12.753}, "sites": [["Zr", "4c", 0, 0, 0], ["Zr", "16l", 0.1594, 0.6594, 0.1464], ["Sn", "4a", 0, 0, 0.25], ["Ge", "8h", 0.3621, 0.8621, 0]], "relaxed_in": "r²SCAN", "starting_structure": "a calculated one from the Alexandria database"}, "ground_state": {"method": "r²SCAN", "program": "dft", "energy_above_hull_meV_per_atom": 27, "magnetic_order": "none"}, "notes_on_the_results": {"notes": ["The plasma frequency is 2.47 eV in the ab plane and 1.90 along c, with a root mean square of 2.29. On their own k-mesh, these sums have 0.90 states per eV and atom at the Fermi level.", "The resistivity times λ is 19.7 × 10⁻¹⁶ Ω m² in the ab plane and 27.7 along c, with a harmonic mean of 21.8."]}, "run_times": {"this_property": ["r²SCAN single point with band energies, 9 runs (16 atoms, 147 k-points): from 9 s (bands at 30 k-points) to 96 s (bands at 1,183 k-points) on 16 vCPUs (AMD EPYC), summing to 6.1 min.", "BoltzTraP2, band interpolation and Boltzmann transport, 5 runs (16 atoms, 10 bands): from 5 s (30 irreducible k-points) to 17 s (1,183 irreducible k-points) on 4 vCPUs (AMD EPYC), summing to 39 s.", "Together these used 1.7 vCPU-hours."]}}